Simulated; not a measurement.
{"formula": "TaON", "space_group": "P2_1/c", "property": "point defect", "of": {"defect": "N on O's site"}, "method": {"name": "r²SCAN supercell at one k-point, searched from several starting structures in PBEsol, relaxed in VASP, given its energies by single points in our DFT code, corrected for its size, and set against HSE06's band edges, with VASP's changes of energy in a larger supercell of 192 atoms", "program": "VASP 6.6.1 for the supercells' structures, with our DFT code for their energies, our DFT code for the band edges and the permittivity, and pydefect 0.10.1 for the correction", "known_error": "This sort of defect wasn't checked systematically, but donors' levels deeper than 0.1 eV were 0.4 eV from measured ones on average, and anion vacancies' 0.6 eV; formation energies were 0.5 eV off for Schottky and Frenkel pairs, nearly all in halides, and a like calculation of neutral oxygen vacancies was 0.8 eV off; those tests had no larger supercell. All those tests but the oxygen vacancies' had VASP's energies for the supercells, and not our DFT code's. The cells weren't relaxed again in our DFT code, which would usually change the energies only slightly. A capture's relaxation and emission peak are more sensitive to that."}, "notes": ["Charges from +3 to −1 were calculated, in a supercell of 96 atoms whose images lie 10.4 Å apart. There, at one mean-value k-point, away from Γ, VASP relaxed 36 defect structures with PBEsol, and then, with r²SCAN, the best at each charge that the defect held. A relaxation stops, often at its first step in the second functional, once it is predicted to gain under 4 meV more in the first or 8 meV in the second, and that gain is counted. One that runs out of steps may have up to 50 meV left. The size correction (after Kumagai and Oba) uses a static permittivity of 19 to 33 by axis.", "No charge more positive than +3 was calculated, though it may reach one, so a level may be missing, and the formation energy too high. Only the nearest neighbours are listed, so longer bonds may be left out. In such a compound of Ta, HSE06's gap may be too wide as well as too narrow, and the levels' depths err with it. The edges' error also passes into the formation energies of charged states, and of those with a shallow or localised carrier.", "The remaining notes are on the crystal's structure and ground state.", "The gap in r²SCAN is typically 20 to 30% too narrow, by our tests."], "caution": "The crystal's structure or ground state is in some doubt; see the notes after the results.", "structure": {"cell": {"a": 4.972, "b": 5.035, "c": 5.186, "beta": 99.64}, "sites": [["Ta", "4e", 0.207, 0.0453, 0.2839], ["O", "4e", 0.4378, 0.1742, 0.653], ["N", "4e", 0.0557, 0.744, 0.5211]], "relaxed_in": "r²SCAN", "starting_structure": "a measured one from the Crystallography Open Database"}, "values": {"host_band_gap_eV": 3.12, "stable_charges": [3, -1], "further_charges_may_be_stable": true, "transition_levels": [{"charges": "+3/-1", "above_valence_band_eV": 1.03, "below_conduction_band_eV": 2.1}], "formation_energy_with_fermi_level_at_valence_band_top_eV": {"+3": -0.99, "+2": 0.27, "+1": 1.31, "0": 2.18, "-1": 3.11}, "formation_energy_with_fermi_level_in_mid_gap_eV": 1.55, "growth_for_these_energies": {"favours_the_defect": "most", "chemical_potentials_from_elements_at_0_K_eV": {"N": -1.03, "O": -3.83}, "in_equilibrium_with": ["N₂ gas at 1000 K and 1 bar", "solid Ta₃N₅ from the Materials Project"]}, "opposite_growth": {"chemical_potentials_from_elements_at_0_K_eV": {"N": -1.45, "O": -3.82}, "in_equilibrium_with": ["solid TaN from the Materials Project", "solid Ta₂O₅ (structure by analogy)"], "adds_to_formation_energy_eV": 0.43}, "capture_of_a_carrier": {"charge_before": 0, "captures": "electron", "zero_phonon_line_eV": 2.19, "relaxation_energy_eV": 0.61, "mean_phonon_energy_meV": 53, "huang_rhys_factor": null, "classical_barrier_to_nonradiative_capture_eV": null, "emission_peak_if_radiative_eV": 1.58, "emission_width_at_300_K_eV": 0.48}}, "ground_state": {"method": "r²SCAN", "program": "our DFT code", "energy_above_hull_meV_per_atom": 0, "magnetic_order": "none"}, "notes_on_the_results": {"notes": ["Aligned by the mean electrostatic potential, HSE06's valence-band top lies 0.54 eV below r²SCAN's, and its conduction-band bottom 0.26 eV above r²SCAN's, whose gap is 2.33 eV with the supercell's settings. These values leave out spin–orbit coupling, which hardly changes the ground state's gap. Unless it is said below, a deep level stays put while those edges move, so its depth changes by that edge's shift.", "The formation energies and levels are from single points in our DFT code with r²SCAN, at the same k-point, on the structures that VASP relaxed: the perfect cell's and the defect's at charges of +3, +2, +1, 0 and −1, and also as the trapped hole distorts it. The elements' energies are our DFT code's too, as the chemical potentials are. The structures, the spins, the orbitals that decide which states count, the changes in the larger supercell and the relaxation that follows a capture are VASP's. So are r²SCAN's own gap and band edges above.", "With r²SCAN, VASP also relaxed the states that are stable or nearly so in a larger supercell, of 192 atoms whose images lie 13.1 Å apart, and corrected them likewise. That changed their energies by +0.36 eV at +3, +0.23 eV at +2, +0.08 eV at +1, 0.00 eV at 0 and +0.01 eV at −1. The results include those changes, while the structures, the relaxation that follows a capture and any other state's energy are the first cell's. Counting from the valence-band top, the first cell alone gave (+3/−1) at 1.11 eV.", "The level (+3/−1) takes more than one electron at once (negative U), and there the charge +2 lies 0.23 eV higher, +1 lies 0.26 eV higher and 0 lies 0.10 eV higher.", "At a charge of −1, it has 3 Ta at 1.95 to 2.11 Å, where O had 3 Ta at 2.01 to 2.16 Å. At a charge of +3, it has 1 N at 1.24 Å and 2 Ta at 2.14 to 2.19 Å, where O had 3 Ta at 2.01 to 2.16 Å (of which 1 Ta is now 2.59 Å away), and lies 0.6 Å off the site, and one N atom has moved 1.2 Å towards the defect's site.", "At a charge of +1 it or the atoms near it can rearrange, but the best such structure that was found misses being stable by 0.26 eV where it comes nearest: it has 1 N at 1.49 Å and 2 Ta at 2.17 Å, where O had 3 Ta at 2.01 to 2.16 Å (of which 1 Ta is now 2.23 Å away), and lies 0.7 Å off the site, and one N atom has moved 0.8 Å towards the defect's site.", "At a charge of 0 the defect can capture an electron from the conduction-band bottom, which frees 2.19 eV. The atoms then move, by 1.9 amu^½ Å in mass-weighted distance, and give 0.61 eV to phonons, so the emission peaks at 1.58 eV. Of that relaxation, 0.17 eV is the correction for the cell's size, mostly for the ions' polarisation beyond it. The motion and its forces are only those within the cell. By the forces that set off that motion, the phonons' mean energy is 53 meV. That makes the band 0.42 eV wide at half its height in the cold, and 0.48 eV at 300 K. The classical barrier to capture and the Huang–Rhys factor are too sensitive to the small forces that were left on the initial structure to be given. Any error in HSE06's gap passes into these energies. This capture is at the level (0/−1), 0.93 eV above the valence-band top and 2.19 eV below the conduction-band bottom. That isn't among the levels above, since the state at a charge of 0 misses being stable by 0.10 eV where it comes nearest. In that state, with one unpaired electron and 56% of the atoms' spin on one N, it has 3 Ta at 2.03 to 2.18 Å, where O had 3 Ta at 2.01 to 2.16 Å. Stiff modes rule the phonons' mean energy, so a Huang–Rhys factor made from it would be a lower bound. In our tests in GaN, this method's emission peaks were 0.15 to 0.9 eV too low.", "N₂ and O₂ are taken as no richer than at 1000 K and 1 bar, and all else is at 0 K. With the Fermi level less than 0.33 eV above the valence-band top, or less than 0.01 eV below the conduction-band bottom, its energy is below zero, so it would form until it had pushed the Fermi level back.", "The remaining notes are on the crystal's structure and ground state.", "Only estimates put some other structures of this formula higher, so one may still be lower. They rest partly on a stored DFT result in ABINIT's r²SCAN, shifted by a fit to the scale of our DFT code's r²SCAN, and partly on a structure that a learned potential relaxed, and DFT didn't."]}, "run_times": {"this_property": ["Our DFT code, r²SCAN single point, 8 runs: from 8 s (12 atoms, 80 k-points) to 89 s (96 atoms, 1 k-point) on 4 vCPUs, summing to 6.5 min.", "Our DFT code, HSE06 single point with band energies (12 atoms, 80 k-points, bands at 5 k-points): 49 s on 16 vCPUs (AMD EPYC).", "Our DFT code, r²SCAN single point with band energies, 2 runs (12 atoms, 160 k-points): 14 s (bands at 4 k-points) and 15 s (bands at 18 k-points) on 4 vCPUs.", "Our DFT code, r²SCAN DFPT Γ-point phonons, permittivity and Born charges with their ground state (12 atoms, 120 k-points, further k-points of its own for the field's response): 18 s on 16 vCPUs (AMD EPYC).", "pydefect, finite-size charge corrections, 50 runs: 2 to 5 s each on 4 vCPUs, summing to 2.4 min.", "Its runs, timed or not, include those on the perfect crystal, and any on an element, but not those behind its hull of competing phases."]}}